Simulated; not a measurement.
{"formula": "BiTiO3Cl", "space_group": "C2/m", "property": "band gap", "method": {"name": "HSE06, without phonons or spin–orbit coupling, but for the values that name the coupling", "program": "dft", "known_error": "In our tests on 25 oxides of early transition metals to which it gave 2 to 4 eV, HSE06 missed the measured gap, mostly an edge of absorption, by 0.4 eV on average, and was usually too wide."}, "notes": ["HSE06's band edges were sought on its k-mesh, at points where the ground state's bands lie at or near their edges, and where its own levels pointed to a narrower gap. So a place that symmetry doesn't fix is usually taken from those bands, and is only rough.", "The change that spin–orbit coupling makes to the gap is from HSE06 made self-consistent with it.", "Coordinates of k are in the reciprocal axes of the conventional cell."], "structure": {"cell": {"a": 9.602, "b": 3.854, "c": 10.802, "beta": 108.16}, "sites": [["Bi", "4i", 0.2302, 0, 0.2091], ["Ti", "4i", 0.3769, 0, 0.5621], ["O", "4i", 0.164, 0, 0.4441], ["O", "4i", 0.3355, 0, 0.7208], ["O", "4i", 0.4181, 0, 0.3848], ["Cl", "4i", 0.1004, 0, 0.8907]], "relaxed_in": "r²SCAN+rVV10", "starting_structure": "a calculated one, made by putting other elements into a structure from the Materials Project or the Crystallography Open Database and relaxing it with the learned potential PET-OMat"}, "values": {"band_gap_eV": 3.78, "gap_type": "indirect", "valence_top_at": "near k = (0.08, 0.54, 0.45)", "conduction_bottom_at": "Γ", "least_direct_gap_eV": 4.07, "least_direct_gap_at": "zone-boundary point k = (1, 0, 0)", "band_gap_with_spin_orbit_eV": 3.44, "least_direct_gap_with_spin_orbit_eV": 3.69}, "ground_state": {"method": "r²SCAN+rVV10", "program": "dft", "energy_above_hull_meV_per_atom": 38, "band_gap_eV": 2.82, "band_gap_with_spin_orbit_eV": 2.66, "magnetic_order": "none"}, "run_times": {"this_property": ["HSE06 single point with band energies, 2 runs (12 atoms): 18 s (25 k-points, bands at 4 k-points) and 35 s (54 k-points, bands at 7 k-points) on 16 vCPUs (Intel Xeon).", "HSE06+SOC single point with band energies (12 atoms, 25 k-points, bands at 4 k-points): 2.1 min on 16 vCPUs (Intel Xeon).", "Together these used 47 vCPU-minutes."]}}